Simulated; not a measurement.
{"material": "amorphous In₁₅Se₆₆S₁₉", "family": "infrared chalcogenide glasses", "design": {"base": "Se", "second": "S", "second_percent": 19, "third": "In", "third_percent": 15, "fourth": null, "fourth_percent": 0}, "nominal_atomic_percent": {"In": 15.0, "S": 19.0, "Se": 66.0}, "method": "One cell of this glass, which learned potentials quenched from the melt and DFT then relaxed. One cell's values scatter about the glass's. The melts were cooled under a load, which was chosen to bring six trial glasses near their measured densities. So fast a quench leaves more disorder than a real glass has, and the composition may really crystallise or unmix. VASP then calculated the cells in r²SCAN+rVV10 at one k-point, without spin. A cell counts as relaxed if no force is over 0.15 eV/Å. A learned potential proposes how the ions follow a strain or a field, and directions in which it slides are pinned. That can leave one cell's modulus a fifth too high. The moduli are Voigt's averages, an upper bound. Neighbours are counted within 0.4 Å of the sum of their covalent radii but not across four-membered rings, and their means are over the atoms. The mean bond length averages each kind of bond's median. The formation energy is from the elements' crystals and molecules, whose runs had their own cutoff and k-meshes, with no correction. The electrons' responses are plain r²SCAN's. The spectrum is of independent electrons on a finer mesh, with the empty bands raised by HSE06's shift. Tauc's line is fitted where α is 100,000 to 400,000 per cm. The index is at 1550 nm, from that spectrum alone. The index leaves out the defects' absorption, below the Tauc gap or under 0.25 eV in r²SCAN. A nearly gapless cell's index can be a fifth from the others'.", "check_against_measurements": {"summary": "Against measurements on chalcogenide films and glasses, this method's mean error, and its root-mean-square error in a change, were: density 3% low and 4% (32 cases, and 1 with no value); Young's modulus 14% low and 20% (32 cases); index 7% high and 11% (18 cases); dielectric constant κ 4% high and 24% (8 cases, and 2 with no value); Tauc gap 22% low and 29% (27 cases). Over amorphous materials of all sorts, they were 1% high and 2% for 50 bond lengths, and 1% high and 13% for 53 coordination numbers. Between like materials the Tauc gap did no better than predicting no change. There were too few cases to judge dielectric constant κ. No formation energy or thermal conductivity was compared.", "properties": {"density": {"bar": "met", "least_change_taken_as_resolved": "10%"}, "Young's modulus": {"bar": "missed, with an error in a change of 20%, against a bar of 13% and 44% for predicting no change", "least_change_taken_as_resolved": "22%"}, "refractive index": {"bar": "missed, with an error in a change of 11%, against a bar of 3.5% and 22% for predicting no change", "least_change_taken_as_resolved": "13%"}, "mean bond length": {"bar": "missed, with an error in a change of 2.7% among films, against a bar of 2% and 22% for predicting no change", "least_change_taken_as_resolved": "4%"}, "mean coordination number": {"bar": "missed, with an error in a change of 13% (15% among films), against a bar of 10% and 69% for predicting no change", "least_change_taken_as_resolved": "17%"}}, "failed": {"Tauc gap, between like materials": "an error in a change of 29%, against a bar of 9% and 24% for predicting no change"}}, "atoms_in_the_cell": {"In": 14, "S": 19, "Se": 65}, "density_g_per_cm3": 4.303, "youngs_modulus_gpa": 17.881, "mean_coordination": 2.531, "mean_bond_length_angstrom": 2.464, "formation_energy_ev_per_atom": -0.123, "bulk_modulus_gpa": 14.835, "shear_modulus_gpa": 6.882, "failures": [], "structure_from_the_learned_potential": {"cubic_cell_side_angstrom": 14.017, "positions_angstrom": {"In": [[7.158, 6.994, 8.876], [11.259, 12.759, 12.922], [8.413, 3.362, 9.631], [3.464, 1.586, 13.063], [12.749, 1.957, 10.995], [5.779, 10.064, 7.859], [9.074, 13.541, 9.507], [12.79, 12.324, 9.151], [6.021, 2.923, 1.037], [7.539, 1.248, 12.351], [7.377, 7.803, 5.463], [8.036, 11.841, 12.563], [6.306, 4.75, 12.081], [9.506, 9.977, 7.796]], "S": [[1.753, 6.285, 8.588], [5.04, 10.257, 12.008], [0.489, 2.849, 3.686], [12.635, 11.297, 0.366], [11.991, 6.952, 9.526], [10.904, 6.584, 3.903], [10.044, 11.537, 11.13], [1.751, 11.757, 7.112], [7.256, 7.042, 3.162], [13.093, 10.82, 4.482], [6.335, 10.426, 13.593], [6.194, 2.716, 10.544], [12.087, 0.349, 4.343], [1.754, 2.82, 5.261], [8.505, 6.658, 0.067], [5.434, 7.653, 7.008], [3.941, 7.463, 2.727], [9.857, 1.603, 10.682], [9.165, 13.695, 13.861]], "Se": [[4.776, 1.278, 4.97], [13.309, 13.474, 11.489], [5.019, 2.279, 7.146], [11.769, 2.775, 13.31], [12.456, 2.521, 4.499], [7.714, 10.355, 5.881], [6.774, 13.237, 10.697], [13.509, 3.802, 7.975], [1.599, 6.228, 5.005], [0.009, 0.453, 0.826], [8.612, 5.663, 10.68], [8.902, 6.391, 6.972], [4.07, 4.054, 13.678], [4.883, 6.521, 10.414], [10.98, 5.311, 2.084], [2.564, 0.716, 5.367], [13.646, 9.966, 9.837], [2.031, 11.606, 3.065], [1.11, 3.045, 10.609], [13.343, 7.33, 0.009], [9.297, 9.929, 0.742], [8.068, 5.025, 3.428], [9.615, 8.236, 13.097], [5.685, 10.554, 3.329], [13.808, 2.773, 0.383], [0.57, 9.683, 3.344], [6.378, 6.884, 13.645], [13.134, 10.032, 6.563], [10.591, 12.424, 7.72], [6.29, 4.125, 6.904], [3.714, 11.994, 12.042], [7.351, 11.944, 2.499], [11.561, 4.865, 7.191], [8.183, 3.417, 13.692], [3.849, 10.947, 1.82], [2.985, 7.492, 13.327], [1.84, 11.149, 13.294], [5.222, 12.643, 7.575], [13.266, 5.712, 1.683], [1.975, 7.64, 6.841], [11.579, 8.938, 10.401], [0.065, 5.95, 12.258], [7.94, 13.302, 4.412], [3.751, 11.923, 5.94], [12.502, 5.788, 5.169], [5.626, 0.481, 0.136], [6.237, 3.562, 3.516], [7.711, 9.494, 9.649], [2.086, 7.424, 1.483], [10.88, 0.18, 2.515], [7.951, 0.782, 7.202], [0.112, 0.068, 7.669], [3.586, 5.164, 8.983], [11.314, 8.542, 6.663], [3.67, 5.686, 3.998], [2.485, 11.629, 9.192], [8.811, 1.08, 3.245], [1.544, 9.098, 12.285], [11.335, 10.234, 1.798], [8.652, 2.962, 7.04], [11.994, 5.55, 11.238], [2.559, 1.203, 10.683], [12.431, 1.687, 8.214], [3.476, 9.547, 9.194], [2.308, 0.412, 1.105]]}}, "structure_relaxed_by_dft": {"cubic_cell_side_angstrom": 14.156, "positions_angstrom": {"In": [[7.263, 7.016, 8.94], [11.342, 12.978, 13.016], [8.499, 3.345, 9.685], [3.575, 1.732, 13.102], [12.809, 1.924, 10.976], [5.884, 10.076, 7.976], [9.214, 13.632, 9.653], [12.953, 12.447, 9.245], [6.052, 2.995, 1.055], [7.604, 1.266, 12.498], [7.502, 7.897, 5.508], [8.113, 11.93, 12.716], [6.463, 4.792, 12.211], [9.638, 10.043, 7.963]], "S": [[1.787, 6.219, 8.857], [5.052, 10.494, 12.067], [0.429, 2.856, 3.769], [12.679, 11.374, 0.281], [12.177, 6.999, 9.562], [11.043, 6.624, 3.921], [10.163, 11.626, 11.271], [1.883, 11.723, 6.957], [7.407, 7.174, 3.157], [13.228, 10.979, 4.55], [6.263, 10.611, 13.709], [6.28, 2.715, 10.684], [12.128, 0.342, 4.411], [1.653, 2.802, 5.39], [8.692, 6.756, 14.144], [5.52, 7.689, 7.052], [3.879, 7.616, 2.946], [10.008, 1.613, 10.79], [9.225, 13.839, 14.005]], "Se": [[4.747, 1.315, 4.877], [13.449, 13.598, 11.591], [5.121, 2.237, 7.109], [11.92, 2.757, 13.396], [12.532, 2.502, 4.548], [7.873, 10.462, 6.02], [6.89, 13.354, 10.823], [13.543, 3.775, 8.102], [1.534, 6.25, 5.242], [0.04, 0.502, 0.901], [8.737, 5.663, 10.754], [9.039, 6.499, 7.039], [4.146, 4.182, 13.763], [5.005, 6.607, 10.528], [11.158, 5.296, 2.145], [2.551, 0.758, 5.413], [13.748, 10.005, 9.774], [2.046, 11.68, 3.194], [1.083, 3.023, 10.625], [13.505, 7.354, 0.02], [9.306, 10.069, 0.721], [8.143, 5.12, 3.418], [9.728, 8.424, 13.201], [5.801, 10.567, 3.296], [13.917, 2.795, 0.388], [0.518, 9.808, 3.392], [6.559, 6.976, 13.757], [13.321, 10.023, 6.587], [10.727, 12.514, 7.817], [6.324, 4.118, 6.945], [3.731, 12.25, 12.051], [7.285, 12.172, 2.532], [11.608, 4.819, 7.306], [8.255, 3.446, 13.866], [3.872, 11.035, 1.906], [3.11, 7.94, 13.631], [1.929, 11.506, 13.463], [5.302, 12.676, 7.633], [13.447, 5.714, 1.7], [1.894, 7.602, 7.124], [11.692, 9.02, 10.374], [0.05, 6.045, 12.356], [7.909, 13.517, 4.456], [3.946, 11.982, 5.907], [12.543, 5.851, 5.316], [5.636, 0.531, 0.129], [6.247, 3.693, 3.537], [7.802, 9.522, 9.803], [2.094, 7.483, 1.593], [10.921, 0.136, 2.578], [8.039, 0.758, 7.323], [0.139, 14.101, 7.67], [3.698, 5.189, 9.174], [11.444, 8.631, 6.679], [3.616, 5.815, 4.159], [2.448, 11.644, 9.082], [8.842, 1.103, 3.245], [1.557, 9.373, 12.613], [11.352, 10.495, 1.777], [8.771, 2.915, 7.09], [12.113, 5.651, 11.328], [2.491, 1.167, 10.821], [12.572, 1.578, 8.162], [3.537, 9.6, 9.299], [2.343, 0.379, 0.951]]}}, "run_times": ["melt and quench on a learned NEP in LAMMPS, and an anneal on PET-MAD-S 1.6, 6 runs (98 to 102 atoms): 1,586 to 1,718 s each on 4 vCPUs (AMD EPYC).", "r²SCAN+rVV10 relaxation in VASP, 5 runs (98 to 102 atoms): 584 to 2,864 s each on 16 vCPUs (AMD EPYC, Intel Xeon).", "a step, with no result, 4 runs: 95 to 145 s each on 16 vCPUs (AMD EPYC, Intel Xeon).", "r²SCAN+rVV10 elastic constants in VASP, 5 runs (98 to 102 atoms): 1,331 to 2,252 s each on 16 vCPUs (AMD EPYC).", "HSE06 levels in VASP, 4 runs (98 to 102 atoms): 240 to 1,946 s each on 16 vCPUs (AMD EPYC, Intel Xeon).", "r²SCAN optical spectrum in VASP, 4 runs (98 to 102 atoms): 725 to 1,274 s each on 16 vCPUs (AMD EPYC, Intel Xeon)."]}